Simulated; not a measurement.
{"formula": "FeCo2", "space_group": "Cmmm", "property": "orbital make-up of the electronic states", "method": {"name": "r²SCAN, with Löwdin's projections of the states", "program": "our DFT code", "known_error": "In our tests on 61 crystals, our DFT code and VASP agreed within 0.05 eV on a centre and 1 point on a share nine times in ten, but another choice of orbitals often changes a share by 10 to 60% of itself, and typically moves a centre by 0.1 eV, or by 0.3 for an early metal's d and 0.7 for a metal's p."}, "notes": ["Our DFT code projects the states on free atoms' orbitals, made orthogonal by Löwdin's method, and our own script averages over energy, so counts and shares are approximate.", "A shell's centre is the mean energy of the middle 80% of its filled states, over all its element's atoms, and its marks are the means around their 10% and 90% points. Its count includes its share of the bonds, so a formally empty shell has one too.", "Energies are from the Fermi level, and states are counted down to −12 eV. A shell may have gaps between its marks, so its centre is a mean and needn't be a level. Weight in a distant band can pull a mark far out, and the centre too.", "Densities of states are of both spins, and are converged to about 5%, except beside narrow peaks and in dips. Those at the Fermi level are averaged over about 0.1 eV, so beside a steep edge they take in its tail.", "The rest of the states lies in shells that aren't named, such as most elements' outer s, or in no orbital, as between the atoms. Most metals' empty p shells aren't projected on, so their neighbours' counts and shares take in part of that weight.", "The remaining notes are on the crystal's structure and ground state.", "r²SCAN puts the magnetic metals Cr, Fe and Co too low in energy beside many of their compounds, so one that has been made can seem unstable, most of all where that element is among its competing phases.", "r²SCAN can give a metal moments that are too large, or that the real one lacks, and can choose the wrong order."], "caution": "The crystal's structure or ground state is in some doubt; see the notes after the results.", "values": {"filled_shells": {"Fe 3d": {"electrons_per_atom": 6.7, "centre_eV": -3.2, "lower_mark_eV": -5.3, "upper_mark_eV": -1.4}, "Co 3d": {"electrons_per_atom": 7.7, "centre_eV": -3.21, "lower_mark_eV": -5.3, "upper_mark_eV": -1.5}}, "states_at_the_fermi_level_per_eV_per_atom": 0.68, "mean_states_per_eV_per_atom_in_ranges_from_the_fermi_level": {"−1.5 to 0 eV": 0.49, "−0.3 to 0 eV": 0.6, "0 to 0.3 eV": 0.8, "0 to 1.5 eV": 1.09}, "shares_at_the_fermi_level_percent": {"Co 3d": 61, "Fe 3d": 24, "the rest": 15}, "states_at_the_fermi_level_per_eV_per_atom_of_its_element": {"Fe 3d": 0.49, "Co 3d": 0.62}}, "structure": {"cell": {"a": 2.811, "b": 12.031, "c": 3.994}, "sites": [["Fe", "4i", 0, 0.3344, 0], ["Co", "2a", 0, 0, 0], ["Co", "2c", 0.5, 0, 0.5], ["Co", "4j", 0, 0.1664, 0.5]], "relaxed_in": "r²SCAN", "starting_structure": "a calculated one from the Alexandria database"}, "ground_state": {"method": "r²SCAN", "program": "our DFT code", "energy_above_hull_meV_per_atom": 44, "magnetic_order": "ferromagnetic"}, "notes_on_the_results": {"notes": ["Within 1.5 eV of the Fermi level the density of states, per eV and atom and averaged over about 0.1 eV, is highest (1.31) at +0.90 eV. Within 1.5 eV of the Fermi level it is lowest (0.35) at −0.70 eV.", "The remaining notes are on the crystal's structure and ground state.", "Another structure of this formula, one from Alexandria in space group P4/mmm, lies 32 meV per atom below the crystal."]}, "run_times": {"this_property": ["Our DFT code, r²SCAN single point with density of states (6 atoms, 1,521 k-points, 9,792-point k-mesh for the density of states, spin-polarised): 2.5 min on 16 vCPUs (Intel Xeon)."]}}